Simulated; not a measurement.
{"formula": "CrB2O4", "space_group": "C2/c", "property": "magnetic ordering temperature, exchange couplings and magnons", "method": {"name": "r²SCAN+U (U = 1 eV on Cr) fit to collinear orders' energies, with a classical Monte Carlo", "program": "The DFT code and UppASD 6.0.2", "known_error": "On oxides and fluorides with a U it was mostly too low, and came within a quarter of the measured ordering temperature for 7 of 9 in our first test but only 1 of 11 in a second, where it gave 0.1 to 2 times the measured one, and it was far too high for a ferromagnetic iodide."}, "notes": ["The couplings are from the energies of collinear orders, with the relaxed crystal held. 16 runs were made, in cells of up to 28 atoms. The k-meshes have 40 to 75 points.", "The magnons are from linear spin-wave theory without anisotropy.", "The Curie–Weiss temperature is much rougher than an ordering temperature, and can have the wrong sign where couplings compete.", "A coupling's neighbours are the number of such pairs that an atom of its first site has, on average.", "With the same couplings, quantum spins S would have mean-field and Curie–Weiss temperatures (S + 1)/S times as large as these classical ones.", "With a U the couplings and magnons may still be too strong. Classical spins order too low, which can hide that in the temperature.", "The remaining notes are on the crystal's structure and ground state.", "In our tests on oxides, the gap in r²SCAN with a U missed measured ones by 0.5 eV on average, and was about as often too wide as too narrow.", "r²SCAN+U can choose the wrong magnetic order, or give one to a crystal that really has none."], "caution": "Some of these results are doubtful; see the notes after them.", "structure": {"cell": {"a": 9.402, "b": 5.83, "c": 4.415, "beta": 105.65}, "sites": [["Cr", "4e", 0, 0.1679, 0.25], ["B", "8f", 0.1914, 0.3931, 0.8858], ["O", "8f", 0.1447, 0.1614, 0.9822], ["O", "8f", 0.1461, 0.4194, 0.5503]], "relaxed_in": "r²SCAN+U (U = 1 eV on Cr)", "starting_structure": "a calculated one from the Open Quantum Materials Database"}, "values": {"neel_temperature_K": 36, "mean_field_temperature_K": 244, "curie_weiss_temperature_K": -241, "model_keeps_the_order": true, "magnon_bandwidth_meV": 32, "fastest_magnon_speed_km_per_s": 10, "slowest_magnon_speed_km_per_s": 0.89, "mean_spins_with_what_they_induce_μB": {"Cr": 4.0}, "chief_couplings": [{"pair": "Cr–Cr", "distance_Å": 2.95, "neighbours": 2, "spins": "opposed", "J_meV": -31.5}, {"pair": "Cr–Cr", "distance_Å": 4.41, "neighbours": 2, "spins": "parallel", "J_meV": -0.43}, {"pair": "Cr–Cr", "distance_Å": 4.46, "neighbours": 2, "spins": "opposed", "J_meV": -0.37}, {"pair": "Cr–Cr", "distance_Å": 4.72, "neighbours": 2, "spins": "opposed", "J_meV": 0.08}, {"pair": "Cr–Cr", "distance_Å": 5.53, "neighbours": 4, "spins": "parallel", "J_meV": 0.31}, {"pair": "Cr–Cr", "distance_Å": 5.79, "neighbours": 2, "spins": "opposed", "J_meV": 0.49}, {"pair": "Cr–Cr", "distance_Å": 5.83, "neighbours": 2, "spins": "parallel", "J_meV": -0.01}]}, "ground_state": {"method": "r²SCAN+U", "program": "dft", "energy_above_hull_meV_per_atom": 70, "magnetic_order": "antiferromagnetic"}, "notes_on_the_results": {"notes": ["They are fitted to E = −Σ J e·e over pairs of unit vectors, so a positive J favours parallel spins. There are 7 couplings, out to 5.8 Å, which take in those of longer bonds. The fit misses the energies by 0.01 meV per spin, where those energies span 65 meV per spin.", "All of one atom's couplings add up to: Cr +63.0 meV. In such a sum each counts as positive where it favours this order. In the model, parallel spins lie 63 meV per spin above this order, with the structure held.", "In the model this order is stable against every small turn, so no spiral, canting or other order lies lower.", "In one direction its order has next to no stiffness, since its layers or chains are hardly coupled or since couplings cancel, and a lone layer or chain of such spins never quite orders. So the Monte Carlo's figure is only an estimate: the temperature at which the order spreads across the finite sample that was simulated, or across one of its layers. Whether and where the real crystal orders would depend on its anisotropy and on quantum fluctuations, which are left out.", "The remaining notes are on the crystal's structure and ground state.", "The lowest calculated mixture of competing phases rests on the fitted energy of Cr, with which that metal's compounds are usually off by 0.1 eV for each of its atoms, and seldom by over 0.3. Alloys and other metal-rich compounds of Cr are left out in r²SCAN+U, and one of them might lower the mixture."]}, "run_times": {"this_property": ["r²SCAN+U single point, 5 runs (spin-polarised): from 16 s (14 atoms, 75 k-points) to 29 s (28 atoms, 40 k-points) on 4 vCPUs, summing to 2.0 min.", "r²SCAN+U single point, 11 runs (28 atoms, spin-polarised): from 9 s to 14 s (both of those: 40 k-points) on 16 vCPUs (AMD EPYC), summing to 2.1 min.", "UppASD, classical Heisenberg Monte Carlo temperature scan with the model's ground state and spin waves (2 spins and 16 couplings per cell, supercells of some thousands of spins): 25 s on 16 vCPUs (AMD EPYC).", "Together these used 48 vCPU-minutes."]}}